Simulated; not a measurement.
{"formula": "BaPd2As2", "space_group": "P4/nmm", "property": "orbital make-up of the electronic states", "method": {"name": "r²SCAN, with Löwdin's projections of the states", "program": "our DFT code", "known_error": "In our tests on 61 crystals, our DFT code and VASP agreed within 0.05 eV on a centre and 1 point on a share nine times in ten, but another choice of orbitals often changes a share by 10 to 60% of itself, and typically moves a centre by 0.1 eV, or by 0.3 for an early metal's d and 0.7 for a metal's p."}, "notes": ["Our DFT code projects the states on free atoms' orbitals, made orthogonal by Löwdin's method, and our own script averages over energy, so counts and shares are approximate.", "A shell's centre is the mean energy of the middle 80% of its filled states, over all its element's atoms, and its marks are the means around their 10% and 90% points. Its count includes its share of the bonds, so a formally empty shell has one too.", "Energies are from the Fermi level, and states are counted down to −12 eV, or −17 for Ba 5p, As 4s and As 4p. A shell may have gaps between its marks, so its centre is a mean and needn't be a level. Weight in a distant band can pull a mark far out, and the centre too.", "Densities of states are of both spins, and are converged to about 5%, except beside narrow peaks and in dips. Those at the Fermi level are averaged over about 0.1 eV, so beside a steep edge they take in its tail.", "The rest of the states lies in shells that aren't named, such as most elements' outer s, or in no orbital, as between the atoms. Most metals' empty p shells aren't projected on, so their neighbours' counts and shares take in part of that weight.", "The empty d shell of Ba is projected on for the shares, and not for the counts.", "The d shell of Ba is wide enough to take in part of the neighbours' states, so its weight at the Fermi level can be too high.", "These states are calculated without spin–orbit coupling, which would split Ba 5p."], "caution": "The crystal's structure or ground state is in some doubt; see the notes after the results.", "structure": {"origin_choice": 2, "cell": {"a": 4.559, "c": 10.174}, "sites": [["Ba", "2c", 0.25, 0.25, 0.2516], ["Pd", "2a", 0.75, 0.25, 0], ["Pd", "2c", 0.25, 0.25, 0.6144], ["As", "2b", 0.75, 0.25, 0.5], ["As", "2c", 0.25, 0.25, 0.8753]], "relaxed_in": "r²SCAN", "starting_structure": "a calculated one from the Open Quantum Materials Database"}, "values": {"filled_shells": {"Ba 5p": {"electrons_per_atom": 6.0, "centre_eV": -13.17, "lower_mark_eV": -13.6, "upper_mark_eV": -11.5}, "Pd 4d": {"electrons_per_atom": 9.3, "centre_eV": -3.17, "lower_mark_eV": -4.8, "upper_mark_eV": -1.4}, "As 4s": {"electrons_per_atom": 1.7, "centre_eV": -11.01, "lower_mark_eV": -12.6, "upper_mark_eV": -5.5}, "As 4p": {"electrons_per_atom": 3.8, "centre_eV": -3.24, "lower_mark_eV": -5.5, "upper_mark_eV": -0.5}}, "states_at_the_fermi_level_per_eV_per_atom": 0.56, "mean_states_per_eV_per_atom_in_ranges_from_the_fermi_level": {"−1.5 to 0 eV": 0.6, "−0.3 to 0 eV": 0.59, "0 to 0.3 eV": 0.5, "0 to 1.5 eV": 0.37}, "shares_at_the_fermi_level_percent": {"As 4p": 45, "Pd 4d": 31, "Ba 5d": 15, "As 4s": 3, "the rest": 5}, "states_at_the_fermi_level_per_eV_per_atom_of_its_element": {"Ba 5d": 0.42, "Pd 4d": 0.44, "As 4s": 0.047, "As 4p": 0.63}}, "ground_state": {"method": "r²SCAN", "program": "our DFT code", "energy_above_hull_meV_per_atom": 16, "magnetic_order": "none"}, "notes_on_the_results": {"notes": ["Within 1.5 eV of the Fermi level the density of states, per eV and atom and averaged over about 0.1 eV, is highest (0.78) at −0.95 eV. Within 1.5 eV of the Fermi level it is lowest (0.20) at the upper end of that range.", "The remaining notes are on the crystal's structure and ground state.", "The crystal lies 16 meV per atom above another structure of this formula, one from the Materials Project in space group I4/mmm."]}, "run_times": {"this_property": ["Our DFT code, r²SCAN single point with density of states, 2 runs (10 atoms, 256 k-points, 1,575-point k-mesh for the density of states): 36 to 48 s each on 16 vCPUs (Intel Xeon).", "Of these, the runs added for the analysis of the shells (methods run: r²SCAN) used 13 vCPU-minutes.", "Of these, the runs added for the analysis of the Fermi level (methods run: r²SCAN) used 9.6 vCPU-minutes.", "A calculation may also rest on runs that weren't added for it."]}}